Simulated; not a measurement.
{"formula": "Ba2Ag3Zn4Al", "space_group": "P-4m2", "property": "relaxed structure and formation energy", "method": {"name": "r²SCAN", "program": "dft", "known_error": "On alloys and other crystals with few anions or none in our tests, it missed measured formation enthalpies by 0.05 eV per atom and volumes by 1.5% on average. Its competing phases and elements may have used any of our builds. Put on one zero, their energies agreed within 0.13 meV per atom in nine of ten, but about one magnetic run in fifty ended in another state."}, "notes": ["A learned potential took the relaxation's first steps, and DFT finished it. No distortion of lower symmetry was looked for, except any that an order of spins or orbitals brings, so the crystal may be unstable against one.", "The hull is built from a list of measured and predicted phases of these elements, in the same method. Most of those were relaxed by a learned potential and then loosely by DFT, which in a few left the potential's cell as it was.", "In our tests the cohesive energies of 22 transition metals missed by 0.4 eV per atom on average, and a compound carries its elements' errors in proportion.", "The states at the Fermi level are averaged over about 0.1 eV.", "A label such as Ag1 counts that element's sites, in the structure's order.", "The formation energy is relative to bcc Ba, fcc Ag, hcp Zn and fcc Al.", "Our list of phases has no other structure of this formula, so none was compared."], "values": {"formation_energy_eV_per_atom": -0.2, "energy_above_hull_meV_per_atom": 75, "cohesive_energy_eV_per_atom": 2.42, "band_gap_eV": 0.0, "states_at_fermi_level_per_eV_per_atom": 0.51, "unenhanced_sommerfeld_coefficient_mJ_per_K2_per_mol_of_atoms": 1.21, "density_g_per_cm3": 6.38, "volume_Å3_per_atom": 23.09, "magnetic_order": "none", "dimensions_of_bonding": 3, "is_polar": false, "nearest_neighbours_Å": {"Ag–Zn": 2.66, "Zn–Al": 2.66, "Ba–Ag": 3.51}, "neighbours": {"Ba": "6 Ag (4 at 3.51 and 2 at 3.59 Å), 8 Zn (4 at 3.53 and 4 at 3.58 Å) and 2 Al at 3.59 Å", "Ag1": "4 Zn at 2.66 Å, 4 Al at 3.23 Å and 4 Ba at 3.59 Å", "Ag2": "5 Zn (4 at 2.68 and 1 at 2.77 Å) and 4 Ba at 3.51 Å", "Zn1 and Zn2": "4 Ag at 2.68 Å, 4 Zn at 3.23 Å and 4 Ba at 3.58 Å", "Zn3": "3 Ag (2 at 2.66 and 1 at 2.77 Å), 2 Al at 2.66 Å and 4 Ba at 3.53 Å", "Al": "4 Zn at 2.66 Å, 4 Ag at 3.23 Å and 4 Ba at 3.59 Å [distorted cuboctahedron]"}, "lowest_mixture_of_other_formulas": [{"formula": "BaZn5", "space_group": "Cmcm", "share_of_atoms": 0.431, "formation_energy_eV_per_atom": -0.26, "structure_is_from": "the Materials Project"}, {"formula": "BaAg3Al2", "space_group": "Cmcm", "share_of_atoms": 0.3, "formation_energy_eV_per_atom": -0.292, "structure_is_from": "OQMD"}, {"formula": "BaAg2", "space_group": "P6/mmm", "share_of_atoms": 0.225, "formation_energy_eV_per_atom": -0.291, "structure_is_from": "the Materials Project"}, {"formula": "BaZn13", "space_group": "Fm-3c", "share_of_atoms": 0.044, "formation_energy_eV_per_atom": -0.216, "structure_is_from": "the Materials Project"}], "energy_above_that_mixture_meV_per_atom": 75}, "structure": {"cell": {"a": 4.57, "c": 11.056}, "sites": [["Ba", "2g", 0, 0.5, 0.2506], ["Ag", "1a", 0, 0, 0], ["Ag", "2g", 0, 0.5, 0.6266], ["Zn", "1c", 0.5, 0.5, 0.5], ["Zn", "1d", 0, 0, 0.5], ["Zn", "2g", 0, 0.5, 0.877], ["Al", "1b", 0.5, 0.5, 0]], "relaxed_in": "r²SCAN", "before_relaxation": {"source": "a calculated one from the Alexandria database", "space_group": "P-4m2", "cell": {"a": 4.581, "c": 11.336}, "sites": [["Ba", "2g", 0, 0.5, 0.2494], ["Ag", "1a", 0, 0, 0], ["Ag", "2g", 0, 0.5, 0.6294], ["Zn", "1c", 0.5, 0.5, 0.5], ["Zn", "1d", 0, 0, 0.5], ["Zn", "2g", 0, 0.5, 0.8751], ["Al", "1b", 0.5, 0.5, 0]]}}, "notes_on_the_results": {"notes": ["The BaAg₂ in the mixture lies 7 meV per atom below a measured form, which is in space group Imma (COD 2009180).", "No lower state came from starting with parallel spins."]}, "run_times": {"relaxation_and_ground_state": ["The learned potential PET-MAD, first guess at the structure, which DFT may not use (10 atoms): 11 s on 4 vCPUs (AMD EPYC).", "r²SCAN single point, 5 runs (10 atoms): from 12 s (144 k-points, light settings) to 26 s (384 k-points) on 4 vCPUs, summing to 1.7 min.", "r²SCAN relaxation, 2 runs (10 atoms): 12 s (192 k-points, 4 steps) and 15 s (384 k-points, 5 steps) on 16 vCPUs (AMD EPYC).", "r²SCAN single point with band energies (10 atoms, 196 k-points, bands at 111 k-points): 13 s on 16 vCPUs (AMD EPYC).", "Together these used 18 vCPU-minutes."]}}